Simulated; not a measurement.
{"formula": "Mg7In3", "space_group": "C2/m", "property": "orbital make-up of the electronic states", "method": {"name": "r²SCAN, with Löwdin's projections of the states", "program": "our DFT code", "known_error": "In our tests on 61 crystals, our DFT code and VASP agreed within 0.05 eV on a centre and 1 point on a share nine times in ten, but another choice of orbitals often changes a share by 10 to 60% of itself, and typically moves a centre by 0.1 eV, or by 0.3 for an early metal's d and 0.7 for a metal's p."}, "notes": ["Our DFT code projects the states on free atoms' orbitals, made orthogonal by Löwdin's method, and our own script averages over energy, so counts and shares are approximate.", "A shell's centre is the mean energy of the middle 80% of its filled states, over all its element's atoms, and its marks are the means around their 10% and 90% points. Its count includes its share of the bonds, so a formally empty shell has one too.", "Energies are from the Fermi level, and states are counted down to −17 eV. A shell may have gaps between its marks, so its centre is a mean and needn't be a level. Weight in a distant band can pull a mark far out, and the centre too.", "Densities of states are of both spins, and are converged to about 5%, except beside narrow peaks and in dips. Those at the Fermi level are averaged over about 0.1 eV, so beside a steep edge they take in its tail.", "These states are calculated without spin–orbit coupling, which would split In 5p."], "caution": "Some of these results are doubtful; see the notes after them.", "structure": {"cell": {"a": 16.075, "b": 4.509, "c": 6.316, "beta": 102.42}, "sites": [["Mg", "2a", 0, 0, 0], ["Mg", "4i", 0.2012, 0, 0.6108], ["Mg", "4i", 0.3966, 0, 0.187], ["Mg", "4i", 0.4043, 0, 0.691], ["In", "2c", 0, 0, 0.5], ["In", "4i", 0.1979, 0, 0.1174]], "relaxed_in": "r²SCAN", "starting_structure": "a calculated one from the Alexandria database"}, "values": {"filled_shells": {"In 5s": {"electrons_per_atom": 1.6, "centre_eV": -5.56, "lower_mark_eV": -7.9, "upper_mark_eV": -1.8}, "In 5p": {"electrons_per_atom": 3.3, "centre_eV": -2.63, "lower_mark_eV": -5.6, "upper_mark_eV": -0.6}}, "states_at_the_fermi_level_per_eV_per_atom": 0.38, "mean_states_per_eV_per_atom_in_ranges_from_the_fermi_level": {"−1.5 to 0 eV": 0.37, "−0.3 to 0 eV": 0.37, "0 to 0.3 eV": 0.37, "0 to 1.5 eV": 0.38}, "shares_at_the_fermi_level_percent": {"In 5p": 44, "In 5s": 6, "the rest": 51}, "states_at_the_fermi_level_per_eV_per_atom_of_its_element": {"In 5s": 0.073, "In 5p": 0.55}}, "ground_state": {"method": "r²SCAN", "program": "our DFT code", "energy_above_hull_meV_per_atom": 9, "magnetic_order": "none"}, "notes_on_the_results": {"notes": ["Within 1.5 eV of the Fermi level the density of states, per eV and atom and averaged over about 0.1 eV, is highest (0.43) at +1.40 eV. Within 1.5 eV of the Fermi level it is lowest (0.35) at +1.00 eV.", "The rest of the states lies in shells that aren't named, such as most elements' outer s, or in no orbital, as between the atoms. At the Fermi level it is so large that the named shells are a poor description. Most metals' empty p shells aren't projected on, so their neighbours' counts and shares take in part of that weight."]}, "run_times": {"this_property": ["Our DFT code, r²SCAN single point with density of states (10 atoms, 384 k-points, 2,475-point k-mesh for the density of states): 66 s on 16 vCPUs (AMD EPYC)."]}}